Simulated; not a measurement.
{"formula": "Hf3NbN", "space_group": "Pm-3m", "property": "plasma frequency and Fermi velocity", "method": {"name": "r²SCAN", "program": "The DFT code and BoltzTraP2 26.3.1", "known_error": "In our tests on 28 metals, its plasma frequencies missed the measured ones by 13% in the median and were mostly too high, most of all in the magnets Fe and FeSn, at 1.7 and 2.6 times the measured."}, "notes": ["BoltzTraP2 interpolated the bands from 110 irreducible k-points. The sums over the Fermi surface are at 300 K, without spin–orbit coupling. The plasma frequency is Drude's, unscreened. All electrons are taken to have one mean free path λ, which isn't calculated. Correlations that make electrons heavier are left out."], "structure": {"cell": {"a": 4.446}, "sites": [["Hf", "3c", 0, 0.5, 0.5], ["Nb", "1a", 0, 0, 0], ["N", "1b", 0.5, 0.5, 0.5]], "relaxed_in": "r²SCAN", "starting_structure": "a calculated one from the Alexandria database"}, "values": {"plasma_frequency_eV": 4.63, "rms_fermi_velocity_1e5_m_per_s": 5.32, "resistivity_times_mean_free_path_1e-16_ohm_m2": 12.3}, "ground_state": {"method": "r²SCAN", "program": "dft", "energy_above_hull_meV_per_atom": 67, "magnetic_order": "none"}, "notes_on_the_results": {"notes": ["On their own k-mesh, these sums have 0.51 states per eV and atom at the Fermi level."]}, "run_times": {"this_property": ["r²SCAN single point with band energies, 3 runs (5 atoms, 500 k-points): from 7 s (bands at 44 k-points) to 21 s (bands at 320 k-points) on 4 vCPUs (AMD EPYC), summing to 38 s.", "BoltzTraP2, band interpolation and Boltzmann transport, 2 runs (5 atoms, 5 bands): 5 s (110 irreducible k-points) and 6 s (44 irreducible k-points) on 4 vCPUs (AMD EPYC).", "Together these used 3.3 vCPU-minutes."]}}